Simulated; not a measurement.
{"formula": "HgF", "space_group": "I4/mmm", "property": "relaxed structure and ground state", "method": {"name": "r²SCAN-L", "program": "VASP 6.6.1", "in_general": "The crystal is relaxed with density functional theory in VASP, a plane-wave PAW code, using r²SCAN-L, a meta-GGA functional that takes the density's Laplacian in place of the orbitals' kinetic energy, with spin. DFT starts from a learned potential's guess (PET-MAD or PET-OMat) where that lies near the starting structure, and from the starting structure too where the guess goes far. A few collinear magnetic orders are tried wherever a moment survives, and the relaxation keeps the starting symmetry unless such an order lowers it. All this is at 0 K, for perfectly ordered crystals, without zero-point energy, spin–orbit coupling, a Hubbard U or long-range dispersion forces. VASP gives the energies, forces and stresses, and our own optimiser moves the atoms and the cell, with the stress corrected for the finite cutoff. With moments it converges badly in VASP at these settings. In our tests on 16 small magnets a tenth of its runs failed, and only four crystals had a result after four or more hours on 16 CPUs. Four elements that it doesn't take here converged in it to energies that seem too low by over 0.1 eV per atom, and a compound could do the same.", "caveats": ["In our tests this functional took one or more elements, which it isn't run on, to energies that seem too low by over 0.1 eV per atom. A compound could do the same."]}, "values": {"volume_Å3_per_atom": 18.95, "density_g_per_cm3": 9.62, "formation_energy_eV_per_atom": -1.277, "band_gap_eV": 1.67, "least_direct_gap_eV": 2.55, "magnetic_order": "none"}, "structure": {"cell": {"a": 3.708, "c": 11.029}, "sites": [["Hg", "4e", 0, 0, 0.1161], ["F", "4e", 0, 0, 0.312]], "relaxed_in": "r²SCAN-L", "starting_structure": "a measured one from the Crystallography Open Database", "before_relaxation": {"space_group": "I4/mmm", "cell": {"a": 3.66, "c": 10.9}, "sites": [["Hg", "4e", 0, 0, 0.111], ["F", "4e", 0, 0, 0.323]]}}, "measured": ["Measured at an unlisted temperature: a = 3.660 Å and c = 10.900 Å (Wyckoff, Crystal Structures, volume 1, 1963; COD 9008977). The relaxed volume is 3.9% larger. In the measured cell, the relaxed fractional coordinates put every atom within 0.12 Å of its measured place. One Hg atom's nearest Hg in the measured crystal lies at 2.42 Å, and in the relaxed one those two lie 2.56 Å apart. Either the calculation or the measurement may be at fault, since published coordinates are often much less sure than the cell."], "notes_on_the_results": {"notes": ["Relaxed HgF: space group I4/mmm, 4 atoms in the primitive cell, 18.95 Å³ per atom, 9.62 g/cm³", "Neighbours: Hg has 5 F (1 at 2.16 and 4 at 2.74 Å) and 1 Hg at 2.56 Å. F has 5 Hg (1 at 2.16 and 4 at 2.74 Å).", "The strongest bonds, judged by their lengths, form separate Hg₂F₂ groups, and the shortest contact between those is Hg–F at 2.74 Å.", "Formation energy: −1.277 eV per atom, from fcc Hg (space group Fm-3m, not its usual form) and F₂ molecules.", "Magnetism: no moments survive from a start with parallel spins.", "Band gap (r²SCAN-L): 1.67 eV, indirect, from a point near k = (0.42, 0.42, 0.92) to the zone-boundary point k = (0, 0, 1). The least direct gap is 2.55 eV, at the zone-boundary point k = (0, 0, 1). Here k is in the reciprocal axes of the conventional cell."]}, "run_times": {"this_calculation": ["VASP, r²SCAN-L single point (4 atoms, 75 k-points, spin-polarised, light settings): 35 s on 4 vCPUs (Intel Xeon).", "The learned potential PET-OMat, finite-difference Hessian to precondition DFT's relaxation, 2 runs (4 atoms): 9 to 10 s each on 4 vCPUs.", "VASP, r²SCAN-L relaxation, 2 runs (4 atoms): 3.3 min (256 k-points, 3 steps) and 13 min (75 k-points, 5 steps) on 4 vCPUs (Intel Xeon).", "VASP, r²SCAN-L single point with band energies (4 atoms, 147 k-points, bands at 99 k-points): 1.8 min on 4 vCPUs (Intel Xeon).", "Together these used 75 vCPU-minutes."]}}